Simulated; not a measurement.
{"formula": "Sc2O3", "space_group": "Ia-3", "property": "vacancy", "of": {"defect": "Sc vacancy", "site": ["Sc", "24d", 0.2859, 0, 0.25], "charge": 0}, "method": {"name": "r²SCAN supercell, relaxed in a fixed cell", "program": "our DFT code", "known_error": "In 25 pure metals the vacancy's energy was 0.3 eV from the measured one on average and up to 1.1 eV off, and five vacancies other than O's in compounds with a gap were 0.2 to 1.1 eV too low; no alloy or metallic compound was checked, and of magnetic compounds only two oxides, whose O vacancies were 0.3 and 0.9 eV too high."}, "notes": ["It is in a supercell of 80 atoms that repeats every 9.8 Å.", "In the compound the chemical potential of Sc is at most its element's, and wherever it is lower, the vacancy costs less by as much.", "Only the neutral defect was calculated, though in a crystal with a gap a charged one may cost less.", "An element's sites are numbered in the order in which the structure lists them.", "The remaining notes are on the crystal's structure and ground state.", "The gap in r²SCAN is typically 20 to 30% too narrow, by our tests."], "caution": "Some of these results are doubtful; see the notes after them.", "values": {"formation_energy_with_its_atom_put_in_its_element_eV": 13.57, "the_same_with_no_atom_moved_eV": 15.4, "element_as": "hcp Sc (space group P6_3/mmc, ferromagnetic in r²SCAN, unlike the real metal; the moments lower that metal by about 40 meV per Sc atom)", "change_of_net_moment_muB": 1.0}, "structure": {"cell": {"a": 9.836}, "sites": [["Sc", "8a", 0, 0, 0], ["Sc", "24d", 0.2859, 0, 0.25], ["O", "48e", 0.0955, 0.1415, 0.6312]], "relaxed_in": "r²SCAN", "starting_structure": "a measured one from the Crystallography Open Database"}, "ground_state": {"method": "r²SCAN", "program": "our DFT code", "energy_above_hull_meV_per_atom": 0, "magnetic_order": "none"}, "notes_on_the_results": {"notes": ["Of the sites that DFT relaxed, the cheapest is Sc2.", "Relaxing moves the nearest atoms: 6 O by between 0.23 Å inwards and 0.28 Å outwards. That counts only the distance from the site, and the whole move is up to 0.78 Å. The distances that shorten by 0.4 Å or more, to under 3.6 Å, are 1 O–O from 2.84 to 1.33 Å, 2 O–Sc from 3.68 to 3.25 Å, 4 O–Sc from 3.89 to 3.29 Å and 2 O–O from 4.34 to 3.55 Å.", "The crystal's gap in r²SCAN is 4.44 eV, and the vacancy leaves 1.0 empty states in it, about 1.4 eV above the valence band. Its filled levels lie up to about 0.3 eV above the valence band.", "Many real oxides, nitrides and halides trap a hole on one or two anions beside a cation's vacancy, and a functional without exact exchange tends to spread it. So such a vacancy's empty levels may lie much deeper in the gap, and nothing here shows that it is a shallow acceptor.", "A learned potential (PET-OMat) gave DFT its first guesses. It also pushed the atoms around this vacancy to look for other minima, and the lowest that it reached in that way led DFT to the form that counts. Such a search can miss a still lower one. Six further starting structures for DFT had a new bond between two of the vacancy's anions. Those gave no clearly lower form. Also relaxed: Sc1 from a pushed guess, 0.73 eV higher (its largest move is O's 1.43 Å and its shortest new contact is O–O at 1.35 Å); Sc2 from a starting structure with bonded anions, 0.77 eV higher (its largest move is O's 1.35 Å and its shortest new contact is O–O at 1.36 Å); Sc1 from a starting structure with bonded anions, 0.80 eV higher (its largest move is O's 1.39 Å and its shortest new contact is O–O at 1.33 Å); Sc2 from its first guess, 1.05 eV higher; Sc2 from a starting structure with bonded anions, 1.16 eV higher; Sc1 from its first guess, 1.39 eV higher.", "The remaining notes are on the crystal's structure and ground state.", "Only estimates put some other structures of this formula higher, so one may still be lower. They rest partly on a stored DFT result in ABINIT's r²SCAN, shifted by a fit to the scale of our DFT code's r²SCAN, and partly on a structure that a learned potential relaxed, and DFT didn't."]}, "run_times": {"this_property": ["The learned potential PET-OMat, relaxations of a supercell with a vacancy (79 atoms, 2 defect positions): 65 s on 16 vCPUs (AMD EPYC).", "Our DFT code, r²SCAN relaxation in a fixed cell, 21 runs (2×2×2 k-mesh): from 20 s (79 atoms, 5 steps) to 3.0 min (79 atoms, spin-polarised, 12 steps) on 16 vCPUs (AMD EPYC), summing to 25 min.", "Our DFT code, r²SCAN single point, 26 runs (79 atoms, spin-polarised): from 26 s (2×2×2 k-mesh) to 1.7 min (3×3×3 k-mesh) on 16 vCPUs (AMD EPYC), summing to 23 min.", "Our DFT code, r²SCAN single point, 2 runs (40 atoms): 15 s (16 k-points) and 19 s (54 k-points) on 4 vCPUs (AMD EPYC).", "Together these used 13 vCPU-hours.", "Its runs, timed or not, include those on the perfect crystal, but not any shared ones behind its element's energy."]}}